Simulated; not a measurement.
{"formula": "Sr2Ca(BO3)2", "space_group": "R-3m", "property": "point defect", "of": {"defect": "O vacancy"}, "method": {"name": "r²SCAN supercell at one k-point, searched from several starting structures in PBEsol, corrected for its size, and set against HSE06's band edges", "program": "VASP 6.6.1, with our DFT code for the band edges and the permittivity, and pydefect 0.10.1 for the correction", "known_error": "Seven anion vacancies' levels were 0.6 eV from measured ones on average; formation energies were 0.5 eV off for Schottky and Frenkel pairs, nearly all in halides, and a like calculation of neutral oxygen vacancies was 0.8 eV off."}, "notes": ["Charges from +2 to 0 were calculated, in a supercell of 66 atoms whose images lie 10.0 Å apart. There, at one mean-value k-point, away from Γ, VASP relaxed five defect structures with PBEsol, and then, with r²SCAN, the best at each charge that the defect held. A relaxation stops, often at its first step in the second functional, once it is predicted to gain under 4 meV more in the first or 8 meV in the second, and that gain is counted. One that runs out of steps may have up to 50 meV left. The size correction (after Kumagai and Oba) uses a static permittivity of 8.8 to 12.8 by axis.", "The remaining notes are on the crystal's structure and ground state.", "The gap in r²SCAN is typically 20 to 30% too narrow, by our tests."], "caution": "Some of these results are doubtful; see the notes after them.", "values": {"host_band_gap_eV": 5.22, "stable_charges": [2, 1, 0], "further_charges_may_be_stable": true, "transition_levels": [{"charges": "+2/+1", "above_valence_band_eV": 2.67, "below_conduction_band_eV": 2.55}, {"charges": "+1/0", "above_valence_band_eV": 3.05, "below_conduction_band_eV": 2.17}], "formation_energy_with_fermi_level_at_valence_band_top_eV": {"+2": -4.06, "+1": -1.39, "0": 1.65}, "formation_energy_with_fermi_level_in_mid_gap_eV": 1.16, "growth_for_these_energies": {"favours_the_defect": "most", "chemical_potentials_from_elements_at_0_K_eV": {"O": -4.84}, "in_equilibrium_with": ["the phases into which the crystal would decompose, in its place", "solid Ca₃(BO₃)₂ from the Materials Project", "solid Sr₃(BO₃)₂ from the Materials Project", "solid SrB₆ from the Materials Project", "solid CaO from the Materials Project"]}, "opposite_growth": {"chemical_potentials_from_elements_at_0_K_eV": {"O": -1.1}, "in_equilibrium_with": ["the phases into which the crystal would decompose, in its place", "O₂ gas at 1000 K and 1 bar"], "adds_to_formation_energy_eV": 3.75}, "unpaired_electrons": {"+2": 0, "+1": 1, "0": 0}, "capture_of_a_carrier": {"charge_before": 1, "captures": "hole", "zero_phonon_line_eV": 2.67, "relaxation_energy_eV": 2.15, "mean_phonon_energy_meV": 78, "huang_rhys_factor": 27.5, "classical_barrier_to_nonradiative_capture_eV": 0.03, "emission_peak_if_radiative_eV": null, "emission_width_at_300_K_eV": null}}, "structure": {"cell": {"a": 5.293, "c": 17.506}, "sites": [["Sr", "6c", 0, 0, 0.2103], ["Ca", "3a", 0, 0, 0], ["B", "6c", 0, 0, 0.4224], ["O", "18h", 0.1504, 0.8496, 0.5773]], "relaxed_in": "r²SCAN", "starting_structure": "a calculated one from the Open Quantum Materials Database"}, "ground_state": {"method": "r²SCAN", "program": "our DFT code", "energy_above_hull_meV_per_atom": 30, "magnetic_order": "none"}, "notes_on_the_results": {"notes": ["The perfect crystal gains by a distortion that a defect or a carrier set off in another calculation, so it is probably unstable at 0 K, and these numbers are for the undistorted form.", "Aligned by the mean electrostatic potential, HSE06's valence-band top lies 0.80 eV below r²SCAN's, and its conduction-band bottom 0.25 eV above r²SCAN's, whose gap is 4.17 eV with the supercell's settings. Unless it is said below, a deep level stays put while those edges move, so its depth changes by that edge's shift.", "At a charge of +2, its nearest B (at first 1.38 Å away) moves about 0.15 Å outwards. At a charge of +1, with one unpaired electron and 79% of the atoms' spin on one B and two O, its nearest B (at first 1.38 Å away) moves about 0.05 Å inwards. At a charge of 0, its nearest B (at first 1.38 Å away) moves about 0.05 Å inwards.", "These energies put the crystal 30 meV per atom above its competing phases of other formulas, so it is taken as level with them, which narrows the chemical potentials' range or fixes them.", "At a charge of +1 the defect can capture a hole from the valence-band top, which frees 2.67 eV. The atoms then move, by 3.9 amu^½ Å in mass-weighted distance, and give 2.15 eV to phonons, so the emission peaks at 0.52 eV. Of that relaxation, 0.48 eV is the correction for the cell's size, mostly for the ions' polarisation beyond it. The motion and its forces are only those within the cell. By the forces that set off that motion, the phonons' mean energy is 78 meV, and so the Huang–Rhys factor is 28. That makes the band 0.96 eV wide at half its height in the cold, and 1.01 eV at 300 K. The two states' parabolas cross 0.03 eV up, which is the classical barrier to capture without light. Any error in HSE06's gap passes into these energies. Stiff modes rule the phonons' mean energy, so the Huang–Rhys factor is a lower bound. By these energies so much of what the capture frees goes to phonons that it would hardly give light, so its peak and width are only for information. The hole is taken from its band's edge, though by this method it first traps itself in this crystal, by 0.46 eV, which would lower the zero-phonon line by as much. In our tests in GaN, this method's emission peaks were 0.15 to 0.9 eV too low.", "No run was made at a negative charge, since the search stops where PBEsol shows no level of the defect's own for more electrons, so such a state isn't ruled out.", "O₂ is taken as no richer than at 1000 K and 1 bar, and all else is at 0 K. With the Fermi level less than 2.03 eV above the valence-band top its energy is below zero, so it would form until it had pushed the Fermi level back.", "HSE06 often makes so wide a gap too narrow, by a few tenths of an eV or, in the widest, by over 2 eV, so levels may lie further from one edge or both than is given, and one just inside the true gap may be missed. The edges' error also passes into the formation energies of charged states, and of those with a shallow or localised carrier.", "The remaining notes are on the crystal's structure and ground state.", "Another structure of this formula, one from OQMD in space group C2/m, lies 27 meV per atom below the crystal."]}, "run_times": {"this_property": ["Our DFT code, r²SCAN single point (11 atoms, 108 k-points): 6 s on 4 vCPUs (AMD EPYC).", "Our DFT code, HSE06 single point with band energies (11 atoms, 50 k-points, bands at 1 k-point): 22 s on 16 vCPUs (AMD EPYC).", "Our DFT code, r²SCAN single point with band energies (11 atoms, 196 k-points, bands at 4 k-points): 11 s on 4 vCPUs (AMD EPYC).", "Our DFT code, r²SCAN DFPT Γ-point phonons, permittivity and Born charges with their ground state (11 atoms, 108 k-points, further k-points of its own for the field's response): 19 s on 16 vCPUs (AMD EPYC).", "pydefect, finite-size charge corrections, 8 runs: 2 to 4 s each on 4 vCPUs, summing to 19 s.", "Its runs, timed or not, include those on the perfect crystal, and any on an element, but not those behind its hull of competing phases."]}}